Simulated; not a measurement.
{"defect": "a vacancy of O", "passivant": "F", "place": "2.6 Å into the amorphous SiO₂ from interface 1, the Si face, (0001), of 4H-SiC under SiO₂", "stack": "SiO₂ on the polar faces of 4H-SiC", "series": ["the passivants of one O vacancy (at O278, a vacancy of O) in a stack of SiO₂ on the polar faces of 4H-SiC, by the passivant", "F at the O vacancy of amorphous SiO₂ in a stack of SiO₂ on the polar faces of 4H-SiC, by its depth at interface 1, the Si face, (0001), of 4H-SiC under SiO₂"], "model": "The clean cell has 282 atoms and is 11.1 × 11.1 Å in the plane. It repeats 15 Å of 4H-SiC and 11 Å of amorphous SiO₂, with no vacuum. In the plane the 4H-SiC has r²SCAN's lattice constant (a = 3.078 Å). The film is one small, fully bonded network of about 2.2 g/cm³, which stands in for the glass. Interface 1 has 11 Si–O bonds to the film, with one C adatom on three Si. Interface 2 has eight C–Si and three C–O bonds to the film. The cell is one of 48 networks that were annealed by switching bonds under a model of springs, with eight H atoms on chosen sorts of site. The learned potential PET-MAD relaxed the lowest, and r²SCAN chose among eight for a low energy, a clean gap, a small field in the channel and a usual density. The cell was aged until 47 anneals and pushes with PET-MAD proposed nothing that r²SCAN put 0.01 eV lower. r²SCAN then relaxed its atoms and its period. A real interface has many local structures, and this is only one.", "method": "Plane-wave PAW DFT in our DFT code, with waves that fade out about a cutoff of 510 eV and end at 561, the one k-point (¼, ¼, ¼) and 0.01 eV of Gaussian smearing. The meta-GGA r²SCAN and the screened hybrid HSE06 each relaxed all the atoms, at a fixed lattice. The learned potential PET-MAD, which knows no charge, relaxed 48 starts of the bare defect and 48 with the passivant, and proposed their forms. Rough neutral single points, and then the relaxed states' orbitals, suggested which charges could be stable with the Fermi level between about -1.6 and 4.7 eV on HSE06's scale below. No charge past ±4 was tried, nor past ±2 in a cell that differs from the clean one only by an O atom or an added H. r²SCAN relaxed the likeliest forms, and any that were built by rule, with the charge +2, +1 or 0 when bare and +1, 0 or −1 with the passivant. In each charge that the bare defect or the passivated one held, it also relaxed any new form among the lowest two that another learned potential found from those forms and 32 or more distortions. For the bare and the passivated defect that search had two rounds, whose starts and forms are counted together, repeats included. The second had more and other distortions, and handed up to twice as many forms to r²SCAN. HSE06 relaxed the lowest of them, and further starts. Each charge's lowest state was then solved again with a free spin and a search for lower electronic states. A charge counts only if it stays at the defect, and its periodic images are removed by this study's own solution of Komsa and Pasquarello's model for layered dielectrics. The single points are only of the charges that HSE06 holds. So small a cell can't show a shallow level. A layer's band edges are calculated apart, in the same functional on a k-mesh, and lined up by the potential at its inner atoms. They are the bulk material's, and lack a thin layer's confinement, though a monolayer's are those of the lone sheet. A crystal's have r²SCAN's shift from spin–orbit coupling, which nothing else has, and a glass's lie in the tails of its bands. No energy has vibrations or temperature.", "known_errors": "Against 10 measured activation energies of H₂'s reaction with dangling bonds and of the H's loss, with zero-point terms, HSE06 was 0.35 eV off on average (16% of their size). That missed our marks, but beat predicting no change between like cases. The others' mean misses were: HISS 0.36 eV (17%), r²SCAN 0.39 eV (18%). At the Si and Ge of a channel, its barriers counted from H₂ in the gas were on average 0.33 eV too low (21%), and its energies to free an H atom 0.48 eV too high (18%). Some of the measured barriers count from H₂ dissolved in the oxide, which could move that first error by 0.1 eV (6%) either way. Those are all in Si, SiGe, SiC or SiO₂, and no other material's, passivant's or step's energy was checked. r²SCAN's anharmonic X–H stretches were on average 2.6% from 12 measured ones, some of them on free surfaces. That failed our check, as it did no better between like cases than predicting no change. Against 10 measured levels of dangling bonds at Si and SiC under SiO₂, HSE06 was 0.58 eV off on average (28% of the gap). That failed our check, as it did no better between like cases than predicting no change. On Si its +1/0 levels were on average 0.31 eV too low (28%), and its 0/−1 levels 0.13 eV too high (12%). On SiC those of a C adatom over a second-layer C, which may not be the measured centre, were 2.01 eV too high (62%). On the hollow site, which was tried afterwards, its +1/0 level was 0.43 eV too low (13%), and its 0/−1 level 0.92 eV too high (28%). Against 46 measured levels of main-group defects in bulk crystals, placed in the middle of such stacks' channels, HSE06 gave a value for 43, and was 0.13 eV off on average (7% of the gap). That missed our marks, but beat predicting no change between like cases. Against 24 measured levels of transition metals placed likewise, HSE06 was 0.18 eV off on average (13% of the gap). That passed our check. Against 9 measured levels in insulators, which are less surely assigned, HSE06 gave a value for 7, and was 0.54 eV off on average (8% of the insulator's calculated gap), mostly too low. That missed our marks, but beat predicting no change between like cases. Against 36 measured valence offsets at insulators, HSE06 was 0.73 eV off on average (36% of their size), mostly too low. That missed our marks, but beat predicting no change between like cases. HSE06's isotropic hyperfine couplings were a median of 22% from 9 measured ones. That missed our marks, but beat predicting no change between like cases. This stack's HSE06 barrier for holes from 4H-SiC into amorphous SiO₂, at its (0001) face, is 0.64 eV (23%) under the median of 4 laboratories' measurements, which span 1.1 eV. This stack's HSE06 barrier for electrons from the valence edge of 4H-SiC into amorphous SiO₂, at its (0001) face, is 0.72 eV (12%) under one laboratory's measurement. A 4×4 k-mesh moved r²SCAN's formation energies of seven defects by up to 0.03 eV (about 1%) in a stack on Si that is 12 Å wide, and a Si vacancy's by 0.18 eV (about 5%) in one of 11 Å. The search for forms had one round unless the method says two, and it can miss a lower one, above all in a glass. After one round, a harder search put some charge over 0.1 eV lower in r²SCAN in 18 of 70 random defects, by 0.55 eV on average (19% of those formation energies) and up to 1.3. After two, a third round did so in 8 of 50 others, by 0.47 eV on average (23% of those formation energies) and up to 1.0. A state with fewer than two unpaired electrons had our DFT code's light search for lower electronic states, and its standard one lowered none of 180 such states. In 139 defects, VASP's r²SCAN levels on the same structures differed by 0.02 eV on average (0.8% of the first layer's HSE06 gap). In 73 cases drawn at random, a wider search from another seed found a passivated form over 0.1 eV lower in r²SCAN for 21, by up to 3.44 eV (74% of its binding energy). In 69 cases, VASP's r²SCAN binding energy on the same structures differed by 0.03 eV on average (0.5%).", "notes": ["In HSE06's charge 0 the passivant has left the defect's own atoms, and bonds to Si175.", "In HSE06's charge −1 the passivant has left the defect's own atoms, and bonds to Si175.", "The lone interstitial: In HSE06's charge 0 it brings the new bond Si203–F283. In HSE06's charge −1 it brings the new bond Si203–F283. ", "Bare: The defect may have further levels in its own layer's wider gap, since a charge whose orbital lies in the bands of 4H-SiC can't be kept on it here.", "With the passivant: In r²SCAN charge 0 lies 1.06 eV lower, by its relaxation alone, once the defect has moved to a site nearby, which isn't counted here.", "With the passivant: In charge −1 the atoms ended in different forms in HSE06 and r²SCAN, so part of their difference is one of structure.", "With the passivant: The defect may have further levels in its own layer's wider gap, since a charge whose orbital lies in the bands of 4H-SiC can't be kept on it here."], "conventions": "Edges, levels and orbitals count from each functional's own valence edge of 4H-SiC, where that layer comes nearest to the bare defect, though a lone interstitial inside that layer counts from the edge at its own place. A built-in field makes that edge vary with depth, which moves any energy that changes the charge. A binding energy is what it takes to remove the passivant, and a reaction energy is negative where passivation gives energy off. An energy at an edge or at mid-gap has the Fermi level there in 4H-SiC, and each defect in its lowest held charge. Atoms keep their numbers in the clean stack, added ones follow those, and z runs across the layers. Each near atom is at its periodic image nearest the defect, so a bond may cross the cell's edge. An IAO charge is an atom's charge in our DFT code's intrinsic atomic orbitals.", "band_edges_eV": {"HSE06": {"4H-SiC": {"valence": 0.0, "conduction": 3.13}, "amorphous SiO₂": {"valence": -2.28, "conduction": 5.19}}, "HISS": {"4H-SiC": {"valence": 0.0, "conduction": 3.67}, "amorphous SiO₂": {"valence": -2.64, "conduction": 5.9}}, "TASK": {"4H-SiC": {"valence": 0.0, "conduction": 2.96}, "amorphous SiO₂": {"valence": -2.11, "conduction": 6.38}}, "r²SCAN": {"4H-SiC": {"valence": 0.0, "conduction": 2.6}, "amorphous SiO₂": {"valence": -1.86, "conduction": 4.5}}, "G₀W₀ from HSE06, in the bulk crystal, on HSE06's scale, with no like correction to the defect's levels": {"known_error": "G₀W₀'s edges aren't shown to be better than the hybrids'. It has no vertex terms or vibrations, its gap of Si is 1.41 eV, or 26% over the 1.12 measured at room temperature, and a start from r²SCAN made seven crystals' gaps 6 to 15% narrower.", "4H-SiC": {"valence": -0.68, "conduction": 3.01}}}, "binding_energy_eV": {"against a free F atom": {"with both in charge 0": {"HSE06": 4.77, "HISS": 5.05, "r²SCAN": 5.18}, "at mid-gap": {"HSE06": 4.92, "HISS": 5.23, "r²SCAN": 5.18}, "at the conduction edge": {"HSE06": 5.39, "HISS": 5.69, "r²SCAN": 5.73}}, "against interstitial F, as found at one place 3.2 Å into the amorphous SiO₂": {"at mid-gap, where HSE06 gives that the charge −1": {"HSE06": 2.95, "r²SCAN": 2.75}, "at the conduction edge, where HSE06 gives that the charge −1": {"HSE06": 1.84, "r²SCAN": 2.01}}}, "reaction_energy_at_mid-gap_eV": {"exchanging atoms with F₂ molecules": {"HSE06": -4.15, "HISS": -4.58, "r²SCAN": -4.32}, "from HF, giving off 1/2 H₂": {"HSE06": -1.24, "HISS": -1.54, "r²SCAN": -1.51}}, "effect on the gap of 4H-SiC": {"bare, it is neutral across the gap, apart from carriers that the stack's own atoms trap beside it; with the passivant, it has a deep level in the gap": ["HSE06", "HISS", "TASK", "r²SCAN"]}, "lowest_held_charges_as_the_Fermi_level_rises_through_that_gap": {"bare": {"HSE06": ["+2 (with carriers in a trap beside the site)", "0"], "HISS": ["+2 (with carriers in a trap beside the site)", "0"], "TASK": ["+2 (with carriers in a trap beside the site)", "0"], "r²SCAN": ["+2 (with carriers in a trap beside the site)", "0"]}, "passivated": {"HSE06": ["+1", "0", "−1"], "HISS": ["+1", "0", "−1"], "TASK": ["+1", "0", "−1"], "r²SCAN": ["+1", "0", "−1"]}}, "charge_transition_levels_eV": {"bare": {"+2/+1, which are never the lowest together in HSE06, with carriers in a trap beside the site": {"HSE06": 1.13, "HISS": 1.38, "TASK": 0.7, "r²SCAN": 0.61}, "+1/0, which are never the lowest together in HSE06, with carriers in a trap beside the site": {"HSE06": 0.14, "HISS": 0.56, "TASK": -0.26, "r²SCAN": -0.12}}, "passivated": {"+1/0": {"HSE06": 1.72, "HISS": 2.02, "TASK": 1.36, "r²SCAN": 1.13}, "0/−1": {"HSE06": 2.52, "HISS": 3.03, "TASK": 2.18, "r²SCAN": 2.05}}}, "agreement_of_the_functionals": {"spread_of_the_binding_energy_at_mid-gap": "0.31 eV, or 6% of HSE06's binding energy", "all_give_the_reaction_with_the_elements_one_sign": true}, "bare_at_mid-gap_in_HSE06": [{"charge": "0", "net_spin_moment_mu_B": 0, "atoms": [{"atom": "Si215", "bonds_angstrom": {"O253": 1.626, "O232": 1.641, "O250": 1.643, "Si200": 2.414}, "bond_angles_degrees": [103.7, 103.8, 108.0, 108.8, 110.3, 121.7], "iao_charge": 1.38, "iao_charge_in_the_clean_stack": 1.83}, {"atom": "Si200", "bonds_angstrom": {"O190": 1.608, "O227": 1.628, "O244": 1.654, "Si215": 2.414}, "bond_angles_degrees": [95.2, 106.1, 108.1, 109.0, 111.8, 124.6], "iao_charge": 1.38, "iao_charge_in_the_clean_stack": 1.82}], "distances_across_the_defect_angstrom": {"Si215–Si200": 2.41}, "new_bonds_angstrom": {"Si200–Si215": 2.41}, "largest_move_of_a_host_atom_angstrom": {"within 5 Å": 0.4, "beyond": 0.2}, "included_correction_for_periodic_images_eV": 0.0}], "passivated_in_HSE06": [{"charge": "+1", "net_spin_moment_mu_B": 0, "atoms": [{"atom": "F283", "bonds_angstrom": {"Si200": 1.745, "Si215": 1.749}, "bond_angles_degrees": [146.1], "iao_charge": -0.45}, {"atom": "Si215", "bonds_angstrom": {"O253": 1.562, "O232": 1.587, "O250": 1.588, "F283": 1.749}, "bond_angles_degrees": [99.3, 100.7, 106.0, 112.3, 117.2, 117.9], "iao_charge": 1.88, "iao_charge_in_the_clean_stack": 1.83}, {"atom": "Si200", "bonds_angstrom": {"O190": 1.563, "O227": 1.585, "O244": 1.591, "F283": 1.745}, "bond_angles_degrees": [97.3, 102.1, 105.0, 113.5, 117.3, 117.5], "iao_charge": 1.87, "iao_charge_in_the_clean_stack": 1.82}], "distances_across_the_defect_angstrom": {"Si215–Si200": 3.34}, "new_bonds_angstrom": {"Si200–F283": 1.75, "Si215–F283": 1.75}, "largest_move_of_a_host_atom_angstrom": {"within 5 Å": 0.23, "beyond": 0.06}, "included_correction_for_periodic_images_eV": 0.19, "near_atoms_angstrom": {"F283": [-0.56, -0.47, 1.05], "Si200": [0.78, -0.06, 2.09], "H182": [0.78, 2.21, -0.16], "O190": [1.98, -0.75, 1.37], "H191": [2.46, -0.49, 0.56], "Si215": [-1.88, -1.58, 0.76], "O253": [-1.78, -1.74, -0.79], "C181": [0.8, 2.16, -1.24], "Si175": [0.44, 0.64, -2.52], "O244": [0.78, 1.53, 2.15], "O230": [-2.41, 1.37, -0.78], "C157": [-1.3, -0.06, -3.0], "O232": [-3.07, -0.72, 1.35], "C159": [1.66, -0.79, -2.94], "O227": [0.28, -0.83, 3.38], "O250": [-1.5, -2.92, 1.53], "O279": [3.59, -0.58, -0.71], "C160": [0.82, 2.1, -3.56], "Si178": [2.27, 2.55, -2.53]}}, {"charge": "0", "net_spin_moment_mu_B": 1, "atoms": [{"atom": "F283", "bonds_angstrom": {"Si175": 1.609}, "iao_charge": -0.53}, {"atom": "Si215", "bonds_angstrom": {"O253": 1.631, "O232": 1.643, "O250": 1.646, "Si200": 2.412}, "bond_angles_degrees": [103.1, 103.5, 107.3, 108.5, 110.3, 123.7], "iao_charge": 1.38, "iao_charge_in_the_clean_stack": 1.83}, {"atom": "Si200", "bonds_angstrom": {"O190": 1.61, "O227": 1.634, "O244": 1.656, "Si215": 2.412}, "bond_angles_degrees": [95.5, 105.0, 108.4, 108.5, 112.3, 124.7], "iao_charge": 1.39, "iao_charge_in_the_clean_stack": 1.82}, {"atom": "C181", "bonds_angstrom": {"H182": 1.081, "Si178": 1.918, "Si176": 1.922}, "bond_angles_degrees": [87.8, 135.9, 136.2], "iao_charge": -0.64, "iao_charge_in_the_clean_stack": -0.78}, {"atom": "Si175", "bonds_angstrom": {"F283": 1.609, "C160": 1.842, "C159": 1.857, "C157": 1.861}, "bond_angles_degrees": [104.2, 108.7, 109.2, 110.0, 110.7, 113.9], "iao_charge": 1.35, "iao_charge_in_the_clean_stack": 0.99}], "distances_across_the_defect_angstrom": {"Si215–Si200": 2.41}, "new_bonds_angstrom": {"Si175–F283": 1.61, "Si200–Si215": 2.41}, "broken_bonds_angstrom": {"Si175–C181": 3.17}, "largest_move_of_a_host_atom_angstrom": {"within 5 Å": 1.12, "beyond": 0.2}, "hirshfeld_spins": {"C181": 0.65}, "hyperfine_couplings_MHz": [{"atom": "C181", "isotope": "C-13", "isotropic": 91.0, "principal_values": [17.2, 20.5, 235.4]}, {"atom": "F283", "isotope": "F-19", "isotropic": 122.1, "principal_values": [92.0, 93.1, 181.1]}, {"atom": "H182", "isotope": "H-1", "isotropic": -48.2, "principal_values": [-82.8, -49.9, -11.8]}, {"atom": "Si176", "isotope": "Si-29", "isotropic": 40.6, "principal_values": [36.0, 40.4, 45.5]}], "localised_orbitals": [{"eV": -1.19, "spin": "up", "filling": 1.0, "share_on_the_near_atoms": 0.44, "largest_shares": {"Si215": 0.11, "Si200": 0.1, "O190": 0.08, "O232": 0.05}}, {"eV": -1.19, "spin": "down", "filling": 1.0, "share_on_the_near_atoms": 0.45, "largest_shares": {"Si215": 0.11, "Si200": 0.1, "O190": 0.08, "O232": 0.05}}, {"eV": 0.07, "spin": "up", "filling": 1.0, "share_on_the_near_atoms": 0.7, "largest_shares": {"C181": 0.52}}, {"eV": 3.06, "spin": "down", "filling": 0.0, "share_on_the_near_atoms": 0.6, "largest_shares": {"C181": 0.37, "Si176": 0.08, "Si178": 0.08}}], "included_correction_for_periodic_images_eV": 0.0}, {"charge": "−1", "net_spin_moment_mu_B": 0, "atoms": [{"atom": "F283", "bonds_angstrom": {"Si175": 1.605}, "iao_charge": -0.53}, {"atom": "Si215", "bonds_angstrom": {"O253": 1.626, "O232": 1.646, "O250": 1.647, "Si200": 2.412}, "bond_angles_degrees": [103.1, 103.2, 107.4, 107.9, 109.6, 124.9], "iao_charge": 1.38, "iao_charge_in_the_clean_stack": 1.83}, {"atom": "Si200", "bonds_angstrom": {"O190": 1.61, "O227": 1.642, "O244": 1.652, "Si215": 2.412}, "bond_angles_degrees": [95.2, 104.3, 107.6, 108.6, 113.2, 124.9], "iao_charge": 1.39, "iao_charge_in_the_clean_stack": 1.82}, {"atom": "Si175", "bonds_angstrom": {"F283": 1.605, "C160": 1.831, "C159": 1.871, "C157": 1.875}, "bond_angles_degrees": [101.9, 106.0, 108.8, 109.3, 112.9, 117.9], "iao_charge": 1.34, "iao_charge_in_the_clean_stack": 0.99}, {"atom": "C181", "bonds_angstrom": {"H182": 1.076, "Si178": 1.831, "Si176": 1.834}, "bond_angles_degrees": [88.3, 130.8, 131.6], "iao_charge": -0.97, "iao_charge_in_the_clean_stack": -0.78}], "distances_across_the_defect_angstrom": {"Si215–Si200": 2.41}, "new_bonds_angstrom": {"Si175–F283": 1.61, "Si200–Si215": 2.41}, "broken_bonds_angstrom": {"Si175–C181": 3.15}, "largest_move_of_a_host_atom_angstrom": {"within 5 Å": 1.49, "beyond": 0.18}, "localised_orbitals": [{"eV": 2.03, "spin": "both", "filling": 1.0, "share_on_the_near_atoms": 0.64, "largest_shares": {"C181": 0.51}}], "included_correction_for_periodic_images_eV": 0.11}], "higher_forms_with_the_passivant": {"charge +1": {"r²SCAN": [{"eV_higher": 0.25, "net_spin_moment_mu_B": 0, "new_bonds_angstrom": {"C160–C181": 1.76, "Si175–F283": 1.61, "Si200–Si215": 2.41}, "broken_bonds_angstrom": {"Si175–C181": 2.78}}, {"eV_higher": 0.62, "net_spin_moment_mu_B": 0, "new_bonds_angstrom": {"Si200–O269": 1.89, "Si215–F283": 1.58}}]}, "charge 0": {"r²SCAN": [{"eV_higher": 1.08, "net_spin_moment_mu_B": 1, "new_bonds_angstrom": {"Si200–F283": 1.58}}, {"eV_higher": 1.43, "net_spin_moment_mu_B": 1, "new_bonds_angstrom": {"Si200–F283": 1.6}}, {"eV_higher": 1.75, "net_spin_moment_mu_B": 1, "new_bonds_angstrom": {"Si215–F283": 1.58}}]}, "charge −1": {"r²SCAN": [{"eV_higher": 0.07, "net_spin_moment_mu_B": 0, "new_bonds_angstrom": {"Si175–F283": 1.61, "Si200–Si215": 2.41}, "broken_bonds_angstrom": {"Si175–C181": 3.16}}, {"eV_higher": 0.26, "net_spin_moment_mu_B": 0, "new_bonds_angstrom": {"Si175–F283": 1.67, "Si200–Si215": 2.4}}, {"eV_higher": 1.55, "net_spin_moment_mu_B": 0, "new_bonds_angstrom": {"O190–Si219": 1.78, "H191–Si200": 1.45, "Si215–F283": 1.57}, "broken_bonds_angstrom": {"O190–H191": 2.45}}, {"eV_higher": 1.95, "net_spin_moment_mu_B": 0, "new_bonds_angstrom": {"Si200–F283": 1.57}}]}}, "run_times": ["r²SCAN relaxation in our DFT code, 35 runs (281 to 283 atoms): 48 to 1,543 s each on 16 vCPUs (AMD EPYC, Intel Xeon, Intel Xeon 6975P-C).", "search of the defect's forms with the learned potential PET-MAD, 6 runs (281 to 283 atoms): 293 to 644 s each on 16 vCPUs (AMD EPYC, Intel Xeon).", "r²SCAN single point with a search for lower states in our DFT code, 5 runs (281 to 283 atoms): 93 to 275 s each on 16 vCPUs (AMD EPYC, AMD EPYC 9755, Intel Xeon).", "r²SCAN rough single points on the proposed forms in our DFT code, 16 runs (281 to 283 atoms): 44 to 144 s each on 16 vCPUs (AMD EPYC, AMD EPYC 9755, Intel Xeon, Intel Xeon 6975P-C).", "relaxations with a learned potential, and not DFT, 13 runs (281 to 283 atoms): 5 to 17 s each on one shared H100.", "HSE06 relaxation in our DFT code, 4 runs (282 to 283 atoms): 221 to 4,913 s each on 16 vCPUs (AMD EPYC, Intel Xeon, Intel Xeon 6975P-C).", "HSE06 single point with a search for lower states in our DFT code, 4 runs (281 to 282 atoms): 29 to 35 s each on one H200.", "HSE06 relaxation in our DFT code, 3 runs (281 atoms): 12 to 26 s each on one H200.", "HISS single point with a search for lower states in our DFT code, 4 runs (281 to 282 atoms): 42 to 53 s each on one H200.", "TASK single point with a search for lower states in our DFT code, 4 runs (281 to 282 atoms): 84 to 431 s each on 16 vCPUs (AMD EPYC, Intel Xeon).", "r²SCAN relaxation in our DFT code, 20 runs (282 atoms): 10 to 44 s each on one H100.", "r²SCAN single point with a search for lower states in our DFT code, 3 runs (282 atoms): 11 to 13 s each on one H100.", "HSE06 relaxation in our DFT code, 4 runs (282 atoms): 15 to 22 s each on one H100.", "HSE06 single point with a search for lower states in our DFT code, 3 runs (282 atoms): 30 to 34 s each on one H100.", "HISS single point with a search for lower states in our DFT code, 3 runs (282 atoms): 45 to 74 s each on one H100.", "TASK single point with a search for lower states in our DFT code, 3 runs (282 atoms): 11 to 14 s each on one H100.", "HSE06 single point with a search for lower states in our DFT code, 2 runs (283 atoms): 767 to 952 s each on 32 vCPUs (AMD EPYC, Intel Xeon)."]}